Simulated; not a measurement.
{"formula": "Co21Al2B6", "space_group": "Fm-3m", "property": "magnetic moments under pressure", "method": {"name": "r²SCAN, from cells of slightly less and more volume with the shape and atoms relaxed, at 0 K", "program": "dft", "known_error": "In our tests of r²SCAN on three strongly magnetic metals, the net moment's fall with pressure was within 12% of the measured one in two of them, but three times too small in YFe₂, and in 29 crystals whose d ln m/d ln V was 1 or more, another meta-GGA found no magnetic order in half, and typically differed by a factor of two in the rest."}, "notes": ["The remaining notes are on the crystal's structure and ground state.", "r²SCAN puts the magnetic metals Cr, Fe and Co too low in energy beside many of their compounds, so one that has been made can seem unstable, most of all where that element is among its competing phases.", "r²SCAN can give a metal moments that are too large, or that the real one lacks, and can choose the wrong order."], "structure": {"cell": {"a": 10.385}, "sites": [["Co", "4a", 0, 0, 0], ["Co", "32f", 0.3824, 0.3824, 0.3824], ["Co", "48h", 0, 0.1711, 0.1711], ["Al", "8c", 0.25, 0.25, 0.25], ["B", "24e", 0.276, 0, 0]], "relaxed_in": "r²SCAN", "starting_structure": "a calculated one from the Open Quantum Materials Database"}, "values": {"log_moment_slope_with_log_volume": 1.3, "hydrostatic_bulk_modulus_GPa": 232}, "ground_state": {"method": "r²SCAN", "program": "dft", "energy_above_hull_meV_per_atom": 32, "magnetic_order": "ferromagnetic"}, "notes_on_the_results": {"notes": ["With 2% less and more volume (steps of 0.02 in ln V), and the shape and atoms relaxed, in the same magnetic order, the pressure changes by +4.96 and −4.33 GPa, which is a bulk modulus of 232 GPa.", "The integral of the spin density's size, which is 1.10 μB per atom, changes by −2.09% when squeezed and by +3.12% when stretched, so d ln m/d ln V is 1.30. The net moment changes by −0.490 and +0.819 μB per formula unit."]}, "run_times": {"this_property": ["r²SCAN relaxation in a fixed cell, 3 runs (29 atoms, 7×7×7 k-mesh, spin-polarised): from 44 s (3 steps) to 60 s (4 steps) on 16 vCPUs (AMD EPYC), summing to 2.5 min."]}}